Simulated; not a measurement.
{"material": "amorphous SiO₂/largely crystalline HfO₂ with an oxide layer of 50% C and 50% Gd", "family": "dipole layers between amorphous silica and largely crystalline hafnia", "design": {"dopant": "Gd", "codopant": "C", "share": 50}, "added_cations_1e14_per_cm2": {"C": 3.63, "Gd": 3.63}, "method": "Learned potentials made this structure. NEP89 quenched the two films, and PET-MAD relaxed them, and then, with every mass set to 25 u, melted the middle of the stack at 5000 K, held it at 3200 K for 4.5 ps, cooled it to 1400 K in 9 ps and then to 100 K, and relaxed it. r²SCAN in VASP at 420 eV (PAW, Γ point, dipole correction) then relaxed it for up to 12 steps, towards 0.12 eV/Å. Atoms tagged 0 stayed where the potentials put them, and those tagged 2 moved as one body. A threshold shift is the vacuum step of a blank, which is the same stack with a layer of HfO₂, less this stack's. The learned potential is poor for open 4f shells, so it melted Y in place of Gd, and only the DFT relaxation tells the two apart. There Gd is trivalent, with its 4f electrons held in the core, so their levels are left out of the gap. In trials with C alone, no chain of bonds joined the silica to the hafnia in 12 of 16 cells. The shift of such a cell is that of two separate faces with the oxide between them, and not of a bonded gate stack. About half of the carbon was free CO₂. Our DFT code has no PAW file of Eu, Gd or Yb with 4f in the core, so VASP calculated these cells. The undoped ones are our DFT code's.", "check_against_measurements": "This method missed its check: for six elements, differences between mean shifts were 0.32 V off, where 0.25 was allowed and predicting no change gives 0.44. That supports a large change's direction, and not its size. The other quantities are unchecked. No measured shift was compared for C. Measured with Gd alone, in other stacks: about −0.35 V from a cap of unknown dose, though +0.11 V without the gate's silicon overlayer (Caraveo-Frescas et al., Applied Physics Letters, 2012).", "limits": "There is no silicon channel, gate metal or fixed charge, and the layer was put at the interface by hand. The potentials have no explicit long-range electrostatics. PET-MAD's energies favour large dipoles more than r²SCAN's do, so it probably exaggerates differences between layers. The slab's free faces can set its gap. The melt's height is fixed by an assumed volume for each oxide, which the added thickness mostly repeats.", "note": "This is one small glass. Its step scatters from glass to glass by 0.6 to 1.2 V, depending on the layer, so only the mean of many is a prediction. A state's shares are of its weight inside VASP's PAW spheres, and another division would give other shares.", "zero_of_the_shifts": "The blank only adds HfO₂ to HfO₂, which should shift nothing, yet its vacuum step lies 0.26 ± 0.05 V from that of the stack with no layer, for an unknown cause. So the zero of these shifts is unsure by about that much, and those from the blank were mostly more negative than the measured ones.", "threshold_shift_of_all_cells_V": {"mean": -0.53, "standard_error": 0.09, "cells": 125, "mean_from_the_stack_with_no_layer": -0.276}, "r2SCAN": {"vacuum_step_hafnia_less_silica_eV": -4.059, "slab_gap_eV": 1.797, "highest_filled_state_shares": {"O": 0.98, "Si": 0.01, "Hf": 0.0, "Gd": 0.01, "C": 0.0}, "lowest_empty_state_shares": {"O": 0.15, "Si": 0.0, "Hf": 0.85, "Gd": 0.0, "C": 0.0}, "threshold_shift_V": 3.043, "largest_force_left_eV_per_angstrom": 0.196, "dopants": {"C": {"effective_coordination_number": 2.29, "oxygen_bond_angstrom": 1.219, "share_of_its_oxygens_on_Si": 0.1, "share_of_its_oxygens_on_Hf": 0.2}, "Gd": {"effective_coordination_number": 6.14, "oxygen_bond_angstrom": 2.316, "share_of_its_oxygens_on_Si": 0.23, "share_of_its_oxygens_on_Hf": 0.73}}, "Si_O_Si_bridges": 45, "oxygens_on_one_Si": 6, "O_O_bonds": 0}, "structure_from_the_learned_potentials": {"cell_angstrom": [10.5, 10.5, 30.0], "elements": "O Si O O O Si Si Si Si O O Si O O O O Si O O O O O O Si O Si O O O O O Si O O O O Si O O Si O O Si O Si Si O O O Si Si Si Si O Si Si O Si O O O Si Si O O O O O O O O O O Hf O O O Hf Hf Hf O O O Hf O O O O Hf Hf Hf Hf O Hf Hf O O O O O Hf Hf O O O Hf Hf Hf O O O O O O O Hf O O O O O O O Hf O O Hf Hf Hf O O Hf O O O O Hf O O O O O O Hf O O Gd O Gd C O Gd C O O Gd O O O C O O O C O O", "tags": "1001110111111100000110001101011101111010101110000101000111010000011100012222111221212111111121221122212122212222111211122112121221112211221122121111111111111111111111", "positions_angstrom": [[4.963, 10.17, 12.471], [4.524, 10.298, 5.916], [1.972, 4.996, 6.462], [3.574, 10.471, 10.059], [3.396, 3.979, 13.055], [4.337, 3.056, 12.096], [3.104, 3.962, 7.033], [0.115, 6.756, 13.56], [5.874, 7.368, 10.03], [0.834, 8.448, 10.454], [9.274, 6.029, 13.081], [0.853, 9.298, 11.855], [3.442, 1.729, 11.929], [7.814, 4.852, 11.161], [4.598, 0.019, 7.554], [3.506, 0.895, 5.253], [0.924, 6.164, 6.928], [7.426, 4.479, 6.31], [9.435, 8.549, 8.626], [1.427, 5.826, 13.498], [8.006, 9.594, 12.208], [1.912, 10.171, 6.858], [0.801, 6.593, 8.497], [9.848, 1.529, 6.261], [0.389, 8.222, 13.007], [7.969, 5.097, 12.764], [3.828, 8.836, 5.692], [7.184, 1.333, 14.323], [4.62, 3.964, 6.366], [10.315, 6.903, 15.274], [4.743, 6.237, 9.754], [10.426, 7.559, 9.46], [3.237, 8.404, 8.211], [5.824, 2.836, 12.662], [6.598, 5.699, 13.375], [4.01, 6.49, 12.882], [3.658, 0.127, 11.717], [7.57, 10.186, 7.51], [8.181, 1.723, 11.867], [2.565, 8.672, 6.736], [10.377, 0.078, 11.783], [9.697, 3.078, 6.667], [7.326, 2.344, 13.123], [6.049, 7.514, 11.628], [5.569, 6.953, 13.086], [2.15, 1.126, 6.136], [9.974, 0.565, 7.574], [9.91, 5.659, 6.544], [6.497, 2.114, 6.897], [4.704, 4.684, 9.366], [7.138, 0.727, 6.326], [8.764, 0.26, 11.455], [8.919, 4.444, 7.015], [8.658, 4.427, 8.634], [4.135, 9.626, 8.839], [8.276, 5.569, 9.786], [5.452, 8.78, 9.377], [3.027, 5.442, 13.601], [6.092, 4.233, 8.512], [2.328, 9.81, 12.227], [2.488, 2.455, 7.032], [8.942, 10.105, 8.392], [6.124, 3.7, 6.968], [1.508, 7.546, 6.254], [8.492, 1.073, 5.481], [7.203, 6.712, 9.333], [8.66, 0.238, 9.828], [9.558, 6.456, 10.249], [3.309, 4.565, 8.498], [6.03, 0.002, 5.38], [0.724, 1.404, 5.404], [4.533, 3.756, 10.648], [3.594, 2.666, 22.929], [5.344, 3.783, 23.21], [0.098, 5.193, 22.728], [5.338, 5.154, 24.679], [1.832, 9.603, 20.95], [7.077, 0.094, 20.57], [8.832, 7.951, 19.358], [7.097, 1.2, 24.32], [7.095, 10.444, 22.738], [8.725, 1.251, 20.694], [1.843, 10.404, 24.692], [7.083, 5.314, 20.662], [7.092, 7.917, 22.921], [5.338, 4.11, 21.136], [0.003, 9.23, 19.072], [8.829, 4.092, 21.023], [3.753, 10.451, 20.573], [1.837, 3.036, 19.071], [0.047, 5.458, 20.657], [3.619, 5.229, 17.05], [3.583, 5.194, 22.728], [6.927, 5.205, 17.364], [8.848, 3.782, 23.213], [8.841, 5.157, 24.68], [0.103, 4.216, 19.08], [3.64, 4.252, 19.047], [8.85, 10.404, 24.69], [5.345, 10.405, 24.693], [5.342, 9.035, 23.22], [3.628, 5.321, 20.723], [3.591, 10.442, 22.736], [5.218, 6.569, 20.493], [0.097, 2.667, 22.931], [3.588, 6.445, 24.314], [1.845, 3.784, 23.217], [10.442, 0.097, 20.582], [0.096, 10.445, 22.732], [0.091, 7.919, 22.924], [5.348, 2.347, 24.739], [1.837, 7.597, 24.743], [8.823, 6.612, 20.898], [3.642, 8.91, 19.109], [0.404, 1.599, 19.317], [3.596, 1.198, 24.32], [6.96, 4.04, 19.064], [7.288, 6.554, 18.933], [5.148, 6.63, 17.547], [1.847, 2.347, 24.747], [5.342, 7.595, 24.742], [1.982, 6.65, 20.618], [7.099, 9.109, 19.113], [7.09, 6.448, 24.309], [5.374, 9.216, 21.054], [7.087, 5.193, 22.724], [5.457, 7.918, 19.061], [8.843, 9.035, 23.216], [0.097, 1.196, 24.32], [5.429, 1.207, 20.598], [1.907, 3.909, 17.24], [1.735, 8.0, 19.12], [7.099, 2.668, 22.926], [8.838, 7.597, 24.74], [10.481, 6.736, 18.997], [1.845, 4.014, 21.006], [1.84, 9.035, 23.217], [3.59, 7.918, 22.93], [3.154, 1.512, 19.4], [3.289, 5.472, 15.2], [1.841, 5.155, 24.69], [8.846, 2.348, 24.746], [8.843, 9.237, 21.038], [0.091, 6.449, 24.313], [1.671, 9.217, 16.858], [1.571, 4.8, 10.907], [8.894, 2.787, 19.082], [8.927, 7.285, 16.957], [5.204, 2.563, 18.85], [6.614, 0.573, 17.445], [1.355, 0.919, 16.222], [0.183, 5.433, 17.132], [1.202, 3.906, 10.269], [7.265, 10.399, 16.686], [5.368, 4.05, 16.979], [6.65, 9.809, 13.818], [5.742, 7.922, 14.322], [8.696, 8.477, 15.04], [8.172, 3.695, 13.522], [9.217, 7.654, 15.742], [5.346, 0.768, 17.485], [0.818, 3.02, 9.632], [7.253, 1.254, 18.518], [1.511, 10.322, 16.53], [2.271, 6.642, 17.769], [8.709, 4.403, 17.097]]}, "structure_after_r2SCAN": {"cell_angstrom": [10.5, 10.5, 30.0], "elements": "O Si O O O Si Si Si Si O O Si O O O O Si O O O O O O Si O Si O O O O O Si O O O O Si O O Si O O Si O Si Si O O O Si Si Si Si O Si Si O Si O O O Si Si O O O O O O O O O O Hf O O O Hf Hf Hf O O O Hf O O O O Hf Hf Hf Hf O Hf Hf O O O O O Hf Hf O O O Hf Hf Hf O O O O O O O Hf O O O O O O O Hf O O Hf Hf Hf O O Hf O O O O Hf O O O O O O Hf O O Gd O Gd C O Gd C O O Gd O O O C O O O C O O", "tags": "1001110111111100000110001101011101111010101110000101000111010000011100012222111221212111111121221122212122212222111211122112121221112211221122121111111111111111111111", "positions_angstrom": [[4.936, 10.124, 12.472], [4.524, 10.298, 5.916], [1.972, 4.996, 6.462], [3.558, 10.463, 10.061], [3.412, 3.93, 12.989], [4.333, 2.976, 12.04], [3.104, 3.962, 7.033], [0.061, 6.657, 13.388], [5.832, 7.343, 10.078], [0.824, 8.409, 10.452], [9.143, 6.014, 13.038], [0.845, 9.249, 11.839], [3.402, 1.67, 11.943], [7.761, 4.789, 11.137], [4.598, 0.019, 7.554], [3.506, 0.895, 5.253], [0.924, 6.164, 6.928], [7.426, 4.479, 6.31], [9.435, 8.549, 8.626], [1.317, 5.677, 13.16], [8.039, 9.453, 12.174], [1.912, 10.171, 6.858], [0.801, 6.593, 8.497], [9.848, 1.529, 6.261], [0.383, 8.157, 12.987], [7.872, 5.03, 12.732], [3.828, 8.836, 5.692], [7.114, 1.303, 14.426], [4.62, 3.964, 6.366], [10.419, 6.666, 15.139], [4.726, 6.18, 9.839], [10.407, 7.539, 9.446], [3.237, 8.404, 8.211], [5.799, 2.741, 12.656], [6.49, 5.592, 13.381], [3.909, 6.466, 13.038], [3.632, 0.074, 11.707], [7.57, 10.186, 7.51], [8.156, 1.596, 11.98], [2.565, 8.672, 6.736], [10.37, 0.029, 11.822], [9.697, 3.078, 6.667], [7.279, 2.265, 13.182], [5.957, 7.474, 11.697], [5.492, 6.888, 13.14], [2.15, 1.126, 6.136], [9.974, 0.565, 7.574], [9.91, 5.659, 6.544], [6.497, 2.114, 6.897], [4.7, 4.648, 9.359], [7.138, 0.727, 6.326], [8.763, 0.172, 11.461], [8.919, 4.444, 7.015], [8.658, 4.427, 8.634], [4.135, 9.626, 8.839], [8.261, 5.553, 9.786], [5.42, 8.756, 9.427], [2.879, 5.337, 13.507], [6.092, 4.233, 8.512], [2.321, 9.742, 12.226], [2.488, 2.455, 7.032], [8.942, 10.105, 8.392], [6.124, 3.7, 6.968], [1.508, 7.546, 6.254], [8.492, 1.073, 5.481], [7.175, 6.705, 9.398], [8.657, 0.218, 9.845], [9.543, 6.438, 10.26], [3.309, 4.565, 8.498], [6.03, 0.002, 5.38], [0.724, 1.404, 5.404], [4.552, 3.649, 10.6], [3.724, 2.14, 22.584], [5.474, 3.257, 22.865], [0.227, 4.667, 22.383], [5.467, 4.628, 24.334], [1.96, 9.041, 20.648], [7.208, -0.474, 20.236], [8.963, 7.398, 18.983], [7.226, 0.674, 23.975], [7.224, 9.918, 22.393], [8.847, 0.686, 20.344], [1.973, 9.878, 24.347], [7.202, 4.786, 20.306], [7.221, 7.391, 22.576], [5.451, 3.582, 20.802], [0.131, 8.693, 18.771], [8.945, 3.543, 20.694], [3.903, 9.892, 20.254], [1.953, 2.492, 18.798], [0.167, 4.928, 20.316], [3.729, 4.664, 16.767], [3.712, 4.668, 22.384], [7.019, 4.668, 17.02], [8.977, 3.256, 22.868], [8.97, 4.631, 24.335], [0.258, 3.694, 18.749], [3.734, 3.724, 18.758], [8.979, 9.878, 24.345], [5.474, 9.879, 24.348], [5.471, 8.509, 22.875], [3.717, 4.841, 20.384], [3.721, 9.916, 22.391], [5.321, 6.027, 20.112], [0.226, 2.141, 22.586], [3.717, 5.919, 23.969], [1.974, 3.258, 22.872], [10.555, -0.452, 20.248], [0.226, 9.919, 22.387], [0.22, 7.393, 22.579], [5.478, 1.821, 24.395], [1.966, 7.071, 24.398], [8.939, 6.049, 20.528], [3.781, 8.336, 18.855], [0.53, 1.055, 19.014], [3.725, 0.672, 23.975], [7.079, 3.52, 18.729], [7.385, 6.01, 18.6], [5.296, 6.059, 17.182], [1.977, 1.821, 24.402], [5.472, 7.069, 24.397], [2.058, 6.123, 20.422], [7.22, 8.543, 18.798], [7.219, 5.922, 23.964], [5.526, 8.665, 20.754], [7.217, 4.667, 22.379], [5.584, 7.365, 18.666], [8.972, 8.509, 22.871], [0.226, 0.67, 23.975], [5.566, 0.638, 20.362], [2.068, 3.295, 16.96], [1.873, 7.465, 18.905], [7.228, 2.142, 22.581], [8.967, 7.071, 24.396], [10.654, 6.209, 18.688], [1.971, 3.48, 20.707], [1.97, 8.509, 22.872], [3.719, 7.392, 22.585], [3.259, 0.984, 19.204], [2.816, 5.221, 15.148], [1.971, 4.629, 24.346], [8.975, 1.822, 24.402], [8.969, 8.691, 20.72], [0.22, 5.923, 23.969], [1.966, 8.575, 16.649], [1.146, 3.928, 10.906], [9.016, 2.252, 18.702], [9.02, 6.967, 16.825], [5.302, 2.051, 18.637], [6.585, 0.004, 17.217], [1.783, 0.247, 15.805], [0.416, 4.919, 16.73], [0.959, 2.978, 10.25], [7.176, 9.896, 16.354], [5.446, 3.515, 16.662], [6.641, 9.721, 13.76], [5.712, 7.833, 14.39], [8.837, 8.289, 14.992], [8.106, 3.653, 13.543], [9.351, 7.416, 15.636], [5.312, 0.109, 17.417], [0.766, 2.038, 9.586], [7.308, 0.685, 18.23], [1.875, 9.668, 16.215], [2.551, 6.012, 17.759], [8.862, 4.006, 16.817]]}, "run_times": ["melt and quench of 2 cells with the learned potential PET-MAD, 64 runs (166 atoms): 3,452 to 7,091 s each on 4 vCPUs (AMD EPYC).", "r²SCAN relaxation in VASP, 126 runs (166 atoms): 1,033 to 8,499 s each on 16 vCPUs (AMD EPYC, Intel Xeon).", "HSE06 single point in VASP, 4 runs (166 atoms): 1,476 to 3,916 s each on 16 vCPUs (AMD EPYC)."]}